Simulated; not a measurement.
{"formula": "Pb4(BO3)2(SO4)", "space_group": "P2_1/c", "property": "the gap in a hybrid whose share of exact exchange follows the crystal's screening", "method": {"name": "a dielectric-dependent hybrid, starting from the crystal as relaxed in r²SCAN", "program": "dft", "run_in": "DD-r²SCANH with spin–orbit coupling", "in_general": "DD-r²SCANH is r²SCAN with a share 1/ε∞ of exact exchange at every range. Elements beyond Ni bring spin–orbit coupling, except beside some lanthanides. Zero-point motion, narrowing wide gaps by up to 1 eV, is omitted. Allowing for both, over 39 solids (Riemelmoser et al., 2026, Nat. Commun. 17, 8323) its mean error was 0.1 eV for gaps under 4.5 eV and 0.4 above. HSE06 rivals it only below 2 eV. The DFT code gives the permittivity and the levels, and our own scripts find the band edges among them.", "caveats": ["This hybrid has no fitted number, but its authors chose r²SCAN as its base by agreement with measured band gaps, and this crystal may have been among those compared."]}, "notes": ["The DFT code calculated the crystal as relaxed in r²SCAN, with no atom moved, in the dielectric-dependent hybrid DD-r²SCANH, which here is r²SCAN with 25.3% exact exchange at every range."], "structure": {"cell": {"a": 6.983, "b": 15.913, "c": 9.572, "beta": 109.64}, "sites": [["Pb", "4e", 0.0023, 0.1816, 0.4241], ["Pb", "4e", 0.138, 0.062, 0.7944], ["Pb", "4e", 0.35, 0.0682, 0.2014], ["Pb", "4e", 0.4535, 0.6718, 0.9118], ["B", "4e", 0.2044, 0.2447, 0.2267], ["B", "4e", 0.267, 0.5025, 1.0003], ["S", "4e", 0.289, 0.6326, 0.5109], ["O", "4e", 0.0594, 0.2015, 0.7439], ["O", "4e", 0.0925, 0.5961, 0.5051], ["O", "4e", 0.1819, 0.5095, 0.8475], ["O", "4e", 0.2316, 0.0676, 0.5736], ["O", "4e", 0.257, 0.2445, 0.1014], ["O", "4e", 0.2835, 0.1828, 0.3337], ["O", "4e", 0.2983, 0.7236, 0.5514], ["O", "4e", 0.3173, 0.624, 0.3649], ["O", "4e", 0.3904, 0.5667, 0.0764], ["O", "4e", 0.4569, 0.5898, 0.6287]], "relaxed_in": "r²SCAN", "starting_structure": "a measured one from the Crystallography Open Database"}, "values": {"band_gap_by_DD-r²SCANH_in_eV": 4.95, "excess_of_the_least_direct_gap_over_the_band_gap_by_DD-r²SCANH_in_eV": 0.19, "electronic_permittivity_by_r²SCAN": 3.95}, "notes_on_the_results": {"notes": ["That share is the inverse of the electronic permittivity, which by perturbation theory in r²SCAN is 3.95, the mean of the principal values 3.80, 3.92 and 4.14.", "Band gap in DD-r²SCANH, with spin–orbit coupling: 4.95 eV, indirect, from the zone-boundary point k = (0, 0.5, 0.5) to Γ. The least direct gap is 5.14 eV, at Γ. Without the coupling the band gap is 5.22 eV. Here k is in the reciprocal axes of the conventional cell."]}, "run_times": {"this_calculation": ["r²SCAN DFPT permittivity and Born charges with their ground state (68 atoms, 12 k-points, further k-points of its own for the field's response): 3.0 min on 16 vCPUs (Intel Xeon).", "r²SCAN-based global hybrid single point with band energies (68 atoms, 6 k-points, bands at 6 k-points): 9.9 min on 32 vCPUs (AMD EPYC).", "r²SCAN+SOC single point with band energies (68 atoms, 8 k-points, with a search for the band edges over many further k-points): 2.2 min on 16 vCPUs (Intel Xeon).", "r²SCAN-based global hybrid+SOC single point (68 atoms, 6 k-points): 2.2 h on 32 vCPUs (AMD EPYC).", "Together these used 77 vCPU-hours."]}}